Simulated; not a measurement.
{"formula": "TiNbAs", "space_group": "Pmmn", "property": "electric field gradients and quadrupole couplings", "method": {"name": "r²SCAN", "program": "dft", "known_error": "In our tests on 74 crystals, 83 quadrupole couplings of various elements lay typically 10% from the measured ones, and within 25% four times in five, though small ones can be far off."}, "notes": ["The gradients are for atoms at rest. Vzz is the tensor's principal value of largest size. A coupling is the size of eQVzz/h, for the isotope's tabulated quadrupole moment Q (Stone, IAEA, INDC(NDS)-0833, 2021)."], "caution": "Some of these results are doubtful; see the notes after them.", "structure": {"origin_choice": 2, "cell": {"a": 3.536, "b": 4.013, "c": 7.083}, "sites": [["Ti", "2a", 0.25, 0.25, 0.1446], ["Nb", "2b", 0.25, 0.75, 0.5094], ["As", "2a", 0.25, 0.25, 0.7843]], "relaxed_in": "r²SCAN", "starting_structure": "a calculated one from the Alexandria database"}, "values": {"sites": {"Ti": {"Vzz_1e21_V_per_m2": -5.78, "asymmetry": 0.07, "isotope": "49Ti", "quadrupole_coupling_size_MHz": 34.5, "highest_NQR_line_MHz": 7.4}, "Nb": {"Vzz_1e21_V_per_m2": 2.57, "asymmetry": 0.33, "isotope": "93Nb", "quadrupole_coupling_size_MHz": 19.9, "highest_NQR_line_MHz": 3.29}, "As": {"Vzz_1e21_V_per_m2": -2.92, "asymmetry": 0.83, "Vzz_axis": "along c (towards a neighbouring Ti)", "isotope": "75As", "quadrupole_coupling_size_MHz": 21.9, "highest_NQR_line_MHz": 12.2}}}, "ground_state": {"method": "r²SCAN", "program": "dft", "energy_above_hull_meV_per_atom": 63, "magnetic_order": "none"}, "notes_on_the_results": {"notes": ["By Löwdin's projections, As's p orbital along the axis of Vzz holds 1.31 electrons, and the two across it 1.28 each on average. These counts move charge from anions to cations, so they compare only between sites with like neighbours, and to about 0.03 electron. In our tests an imbalance of under 0.2 electron followed the gradient poorly.", "At Ti and Nb, a coarser mesh of k-points may change the gradient by up to a quarter, or by 0.04 × 10²¹ V/m² where it is small.", "Where the asymmetry is near 1, Vzz's sign and axis say little.", "The remaining notes are on the crystal's structure and ground state.", "The crystal lies 63 meV per atom above another structure of this formula, one from OQMD in space group Pnma."]}, "run_times": {"this_property": ["r²SCAN single point with electric field gradients (6 atoms, 3,840 k-points): 14 s on 16 vCPUs (Intel Xeon).", "r²SCAN single point with electric field gradients (6 atoms, 1,728 k-points): 43 s on 4 vCPUs (Intel Xeon).", "r²SCAN single point (6 atoms, 900 k-points): 31 s on 4 vCPUs (Intel Xeon).", "Together these used 8.7 vCPU-minutes."]}}